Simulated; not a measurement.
{"material": "amorphous SiO₂/largely crystalline HfO₂ with an oxide layer of 75% Tb and 25% Pr", "family": "dipole layers between amorphous silica and largely crystalline hafnia", "design": {"dopant": "Pr", "codopant": "Tb", "share": 75}, "added_cations_1e14_per_cm2": {"Pr": 1.81, "Tb": 5.44}, "method": "Learned potentials made this structure. NEP89 quenched the two films, and PET-MAD relaxed them, and then, with every mass set to 25 u, melted the middle of the stack at 5000 K, held it at 3200 K for 4.5 ps, cooled it to 1400 K in 9 ps and then to 100 K, and relaxed it. r²SCAN in our DFT code at 500 eV (PAW, Γ point, dipole correction) then relaxed it for up to 12 steps, towards 0.12 eV/Å. Atoms tagged 0 stayed where the potentials put them, and those tagged 2 moved as one body. The undoped stacks' and crystalline oxides' values were calculated beforehand in our DFT code, with the same PAW files. A threshold shift is the vacuum step of a blank, which is the same stack with a layer of HfO₂, less this stack's. The learned potential is poor for open 4f shells, so it melted La in place of Pr, and only the DFT relaxation tells the two apart. There Pr is trivalent, with its 4f electrons held in the core, so their levels are left out of the gap. The learned potential is poor for open 4f shells, so it melted Y in place of Tb, and only the DFT relaxation tells the two apart. There Tb is trivalent, with its 4f electrons held in the core, so their levels are left out of the gap.", "check_against_measurements": "This method missed its check: for six elements, differences between mean shifts were 0.32 V off, where 0.25 was allowed and predicting no change gives 0.44. That supports a large change's direction, and not its size. The other quantities are unchecked. No measured shift was compared for Pr. No measured shift was compared for Tb.", "limits": "There is no silicon channel, gate metal or fixed charge, and the layer was put at the interface by hand. The potentials have no explicit long-range electrostatics. PET-MAD's energies favour large dipoles more than r²SCAN's do, so it probably exaggerates differences between layers. The slab's free faces can set its gap. The melt's height is fixed by an assumed volume for each oxide, which the added thickness mostly repeats.", "note": "This is one small glass. Its step scatters from glass to glass by 0.6 to 1.2 V, depending on the layer, so only the mean of many is a prediction. A state's shares are as our DFT code divides it among the atoms, and another division would give other shares.", "caution": "Some of these results are doubtful; see the notes after them.", "zero_of_the_shifts": "The blank only adds HfO₂ to HfO₂, which should shift nothing, yet its vacuum step lies 0.26 ± 0.05 V from that of the stack with no layer, for an unknown cause. So the zero of these shifts is unsure by about that much, and those from the blank were mostly more negative than the measured ones.", "threshold_shift_of_all_cells_V": {"mean": -0.464, "standard_error": 0.074, "cells": 128, "mean_from_the_stack_with_no_layer": -0.199}, "r2SCAN": {"vacuum_step_hafnia_less_silica_eV": -1.103, "slab_gap_eV": 3.961, "highest_filled_state_shares": {"O": 0.97, "Si": 0.01, "Hf": 0.01, "Tb": 0.01, "Pr": 0.0}, "lowest_empty_state_shares": {"O": 0.4, "Si": 0.0, "Hf": 0.6, "Tb": 0.0, "Pr": 0.0}, "threshold_shift_V": -0.519, "largest_force_left_eV_per_angstrom": 0.112, "dopants": {"Pr": {"effective_coordination_number": 5.84, "oxygen_bond_angstrom": 2.461, "share_of_its_oxygens_on_Si": 0.55, "share_of_its_oxygens_on_Hf": 0.73}, "Tb": {"effective_coordination_number": 5.07, "oxygen_bond_angstrom": 2.258, "share_of_its_oxygens_on_Si": 0.56, "share_of_its_oxygens_on_Hf": 0.48}}, "Si_O_Si_bridges": 39, "oxygens_on_one_Si": 17, "O_O_bonds": 0}, "structure_from_the_learned_potentials": {"cell_angstrom": [10.5, 10.5, 29.0], "elements": "O Si O Si O O O Si Si Si Si O O O O O O O Si O O O O O O O O Si Si O O O Si Si Si Si O O O O O Si O Si Si O O Si O O O Si Si Si O O Si O O O O O O O O O O Si Si O O Si O O O O Hf O Hf O Hf O O O O O O O Hf O O O O Hf O Hf Hf Hf Hf Hf O O O O O O O O Hf Hf O O O O O O O O Hf Hf O O Hf O Hf O O Hf O Hf O Hf O O Hf O Hf O Hf Hf O Hf O O Tb O O Pr Tb Tb O O O O O Tb O Tb Pr O Tb O O O", "tags": "11100011011101111000110011011101001011001111000111100000000100000100000112211211111112122112122122112222121111211122211212222222211211212212112211111111111111111111", "positions_angstrom": [[9.78, 3.678, 11.604], [3.054, 2.912, 14.004], [7.402, 2.417, 13.618], [8.991, 2.382, 6.25], [5.299, 9.043, 7.149], [9.316, 6.219, 5.164], [9.416, 4.287, 14.826], [1.143, 1.08, 15.352], [4.609, 7.704, 7.732], [1.712, 7.148, 12.221], [6.202, 3.426, 13.283], [1.747, 9.832, 9.623], [9.418, 9.768, 7.512], [1.373, 10.113, 16.109], [7.102, 5.316, 9.636], [2.885, 6.868, 11.136], [4.242, 5.28, 9.465], [3.86, 3.095, 8.038], [1.38, 1.75, 6.609], [6.755, 5.609, 5.157], [4.694, 2.866, 13.702], [4.609, 7.798, 9.343], [10.026, 8.776, 5.163], [5.055, 3.831, 5.898], [6.264, 3.899, 11.723], [8.106, 1.476, 10.267], [8.08, 2.36, 7.604], [4.286, 6.599, 10.392], [9.667, 5.252, 11.36], [8.182, 5.772, 12.007], [10.437, 7.407, 7.362], [6.389, 4.794, 14.172], [5.292, 5.45, 5.83], [2.692, 6.386, 6.181], [2.576, 0.69, 9.296], [8.342, 5.941, 8.79], [5.542, 6.429, 11.429], [9.628, 5.651, 9.762], [0.071, 2.704, 6.523], [8.96, 0.892, 5.546], [1.935, 4.148, 9.573], [6.832, 9.323, 14.786], [2.285, 6.996, 13.716], [0.612, 9.618, 10.748], [9.948, 10.167, 6.014], [8.339, 5.241, 7.349], [8.464, 3.611, 5.331], [7.688, 1.377, 8.801], [0.05, 0.5, 11.356], [1.072, 8.622, 11.961], [5.111, 4.456, 18.169], [4.161, 2.634, 6.516], [5.199, 0.071, 7.664], [8.218, 5.172, 5.73], [0.951, 0.298, 6.011], [2.693, 2.35, 5.844], [10.4, 7.28, 5.731], [2.547, 5.174, 7.274], [3.906, 0.121, 8.643], [10.024, 8.76, 9.865], [8.208, 7.57, 8.631], [5.4, 6.366, 7.197], [3.919, 6.022, 5.147], [6.625, 0.3, 8.372], [1.715, 1.569, 8.173], [2.834, 1.493, 10.62], [4.995, 1.237, 6.538], [9.597, 8.398, 8.362], [3.162, 4.442, 8.602], [3.12, 7.67, 7.075], [1.366, 6.71, 5.33], [6.758, 5.364, 11.222], [2.453, 1.443, 14.426], [1.792, 9.772, 23.849], [1.793, 6.274, 23.853], [2.463, 4.406, 18.144], [3.807, 4.532, 19.755], [1.79, 2.771, 23.849], [6.415, 6.133, 18.227], [2.879, 8.282, 17.866], [3.869, 1.024, 19.761], [2.843, 6.381, 19.688], [10.479, 4.64, 18.082], [7.56, 4.195, 19.062], [6.524, 2.924, 16.453], [4.197, 4.524, 21.839], [5.321, 9.828, 20.197], [9.446, 4.53, 21.838], [2.942, 8.023, 23.425], [5.336, 6.203, 20.159], [8.171, 6.603, 19.299], [9.45, 8.022, 21.84], [0.146, 6.318, 20.165], [2.939, 1.022, 23.422], [6.718, 1.024, 22.036], [1.276, 2.747, 18.377], [0.356, 9.772, 22.32], [5.607, 6.274, 22.324], [4.125, 8.086, 19.668], [9.464, 8.042, 19.72], [9.443, 1.028, 21.837], [1.472, 4.524, 22.035], [9.483, 9.776, 23.788], [9.481, 2.776, 23.789], [9.935, 6.839, 14.742], [9.485, 6.274, 23.795], [5.679, 8.013, 18.324], [7.865, 1.471, 18.491], [1.51, 9.818, 18.338], [9.312, 4.746, 19.684], [6.722, 4.525, 22.033], [8.216, 9.586, 19.481], [10.308, 2.8, 20.018], [0.112, 8.116, 18.019], [4.193, 1.023, 21.839], [7.044, 6.273, 23.852], [4.234, 9.775, 23.797], [2.674, 2.777, 20.015], [6.321, 2.742, 18.429], [8.188, 1.024, 23.421], [2.816, 9.735, 19.917], [4.234, 6.271, 23.792], [8.193, 8.023, 23.423], [1.477, 8.023, 22.033], [2.939, 4.521, 23.423], [7.04, 2.776, 23.85], [6.724, 8.022, 22.035], [5.603, 2.775, 22.323], [7.043, 9.772, 23.85], [9.305, 0.833, 19.715], [7.615, 5.749, 16.663], [5.605, 9.772, 22.324], [10.209, 0.844, 14.512], [10.493, 0.846, 18.184], [0.354, 2.774, 22.32], [4.945, 6.413, 16.44], [8.191, 4.524, 23.423], [1.468, 1.023, 22.033], [8.114, 5.893, 14.801], [0.356, 6.275, 22.323], [5.255, 2.775, 20.221], [1.452, 6.229, 18.164], [4.199, 8.029, 21.842], [4.23, 2.773, 23.792], [4.939, 4.392, 15.895], [5.124, 1.095, 18.186], [1.801, 6.419, 16.273], [8.702, 2.422, 15.854], [8.684, 1.074, 12.453], [1.02, 5.228, 14.593], [2.091, 3.602, 12.917], [2.935, 3.964, 15.235], [0.2, 9.758, 20.182], [7.556, 10.108, 13.538], [0.82, 2.381, 16.312], [6.555, 9.978, 18.105], [7.523, 7.833, 14.698], [1.278, 2.843, 11.06], [9.779, 8.877, 15.485], [5.258, 9.232, 15.111], [3.587, 7.841, 15.732], [2.498, 1.096, 18.179], [7.66, 9.954, 16.14], [0.455, 6.024, 12.087]]}, "structure_after_r2SCAN": {"cell_angstrom": [10.5, 10.5, 29.0], "elements": "O Si O Si O O O Si Si Si Si O O O O O O O Si O O O O O O O O Si Si O O O Si Si Si Si O O O O O Si O Si Si O O Si O O O Si Si Si O O Si O O O O O O O O O O Si Si O O Si O O O O Hf O Hf O Hf O O O O O O O Hf O O O O Hf O Hf Hf Hf Hf Hf O O O O O O O O Hf Hf O O O O O O O O Hf Hf O O Hf O Hf O O Hf O Hf O Hf O O Hf O Hf O Hf Hf O Hf O O Tb O O Pr Tb Tb O O O O O Tb O Tb Pr O Tb O O O", "tags": "11100011011101111000110011011101001011001111000111100000000100000100000112211211111112122112122122112222121111211122211212222222211211212212112211111111111111111111", "positions_angstrom": [[9.723, 3.733, 11.678], [2.994, 3.224, 13.926], [7.327, 2.631, 13.658], [8.991, 2.382, 6.25], [5.299, 9.043, 7.149], [9.316, 6.219, 5.164], [9.229, 4.611, 14.79], [1.0, 1.481, 15.182], [4.609, 7.704, 7.732], [1.67, 7.234, 12.172], [6.152, 3.62, 13.224], [1.734, 9.862, 9.611], [9.418, 9.768, 7.512], [1.229, 10.527, 15.955], [7.062, 5.377, 9.603], [2.823, 6.917, 11.073], [4.223, 5.29, 9.472], [3.86, 3.095, 8.038], [1.38, 1.75, 6.609], [6.755, 5.609, 5.157], [4.625, 3.152, 13.633], [4.603, 7.811, 9.336], [10.026, 8.776, 5.163], [5.055, 3.831, 5.898], [6.276, 3.936, 11.628], [8.036, 1.617, 10.251], [8.08, 2.36, 7.604], [4.242, 6.623, 10.381], [9.632, 5.305, 11.372], [8.149, 5.881, 11.956], [10.437, 7.407, 7.362], [6.333, 5.103, 13.915], [5.292, 5.45, 5.83], [2.692, 6.386, 6.181], [2.582, 0.706, 9.298], [8.342, 5.941, 8.79], [5.49, 6.466, 11.426], [9.617, 5.62, 9.756], [0.071, 2.704, 6.523], [8.96, 0.892, 5.546], [1.915, 4.147, 9.542], [6.827, 9.741, 14.678], [2.272, 7.145, 13.653], [0.575, 9.688, 10.714], [9.948, 10.167, 6.014], [8.339, 5.241, 7.349], [8.464, 3.611, 5.331], [7.639, 1.418, 8.799], [0.022, 0.592, 11.279], [1.046, 8.718, 11.938], [4.86, 4.95, 17.923], [4.161, 2.634, 6.516], [5.199, 0.071, 7.664], [8.218, 5.172, 5.73], [0.951, 0.298, 6.011], [2.693, 2.35, 5.844], [10.4, 7.28, 5.731], [2.547, 5.174, 7.274], [3.906, 0.121, 8.643], [10.011, 8.782, 9.858], [8.208, 7.57, 8.631], [5.4, 6.366, 7.197], [3.919, 6.022, 5.147], [6.625, 0.3, 8.372], [1.715, 1.569, 8.173], [2.841, 1.519, 10.616], [4.995, 1.237, 6.538], [9.597, 8.398, 8.362], [3.162, 4.442, 8.602], [3.12, 7.67, 7.075], [1.366, 6.71, 5.33], [6.726, 5.432, 11.183], [2.362, 1.756, 14.309], [1.486, 10.311, 23.609], [1.487, 6.814, 23.613], [2.198, 4.937, 17.929], [3.558, 5.042, 19.513], [1.485, 3.311, 23.609], [6.143, 6.641, 18.018], [2.651, 8.818, 17.695], [3.626, 1.536, 19.529], [2.592, 6.9, 19.491], [10.223, 5.136, 17.849], [7.273, 4.688, 18.945], [6.326, 3.364, 16.24], [3.892, 5.064, 21.6], [5.042, 10.375, 19.958], [9.141, 5.069, 21.598], [2.637, 8.562, 23.185], [5.069, 6.714, 19.927], [7.94, 7.109, 18.982], [9.145, 8.561, 21.6], [-0.135, 6.859, 19.922], [2.634, 1.562, 23.182], [6.412, 1.564, 21.796], [1.037, 3.269, 18.175], [0.051, 10.312, 22.08], [5.302, 6.813, 22.084], [3.88, 8.626, 19.448], [9.148, 8.587, 19.477], [9.138, 1.568, 21.597], [1.166, 5.064, 21.795], [9.178, 10.316, 23.548], [9.176, 3.316, 23.549], [9.812, 7.124, 14.512], [9.179, 6.813, 23.555], [5.454, 8.534, 18.144], [7.637, 2.001, 18.182], [1.26, 10.335, 18.16], [9.041, 5.26, 19.445], [6.416, 5.065, 21.794], [7.925, 10.114, 19.15], [10.044, 3.313, 19.783], [-0.16, 8.642, 17.786], [3.888, 1.563, 21.599], [6.738, 6.813, 23.612], [3.928, 10.314, 23.557], [2.396, 3.302, 19.782], [6.07, 3.251, 18.193], [7.883, 1.564, 23.181], [2.536, 10.26, 19.735], [3.928, 6.811, 23.553], [7.888, 8.562, 23.184], [1.171, 8.563, 21.793], [2.634, 5.061, 23.183], [6.735, 3.315, 23.61], [6.418, 8.562, 21.795], [5.298, 3.314, 22.083], [6.737, 10.312, 23.61], [9.021, 1.347, 19.452], [7.244, 6.077, 16.434], [5.299, 10.312, 22.084], [10.106, 1.196, 14.32], [10.216, 1.366, 17.919], [0.049, 3.314, 22.08], [4.681, 6.944, 16.278], [7.886, 5.064, 23.183], [1.163, 1.563, 21.793], [8.006, 6.205, 14.639], [0.051, 6.814, 22.084], [4.969, 3.294, 19.985], [1.182, 6.736, 18.024], [3.893, 8.569, 21.602], [3.925, 3.313, 23.552], [4.871, 4.929, 15.632], [4.866, 1.616, 17.943], [1.526, 6.983, 16.134], [8.523, 2.63, 15.785], [8.671, 1.374, 12.387], [0.856, 5.473, 14.616], [2.073, 3.882, 12.797], [2.859, 4.268, 15.157], [-0.098, 10.288, 19.941], [7.387, 10.391, 13.303], [0.657, 2.829, 16.064], [6.263, 10.476, 17.648], [7.473, 8.233, 14.694], [1.258, 2.873, 11.06], [9.749, 9.162, 15.379], [5.318, 9.772, 15.291], [3.356, 8.356, 15.575], [2.234, 1.6, 17.98], [7.761, 10.504, 15.902], [0.404, 6.12, 12.062]]}, "notes_on_the_results": {"known_limit": "Where our DFT code holds a lanthanide's 4f shell in the core, it uses pslibrary's PAW files with an added f projector. That projector was set by agreement with VASP, so a repeat in VASP isn't wholly independent. "}, "run_times": ["melt and quench of 2 cells with the learned potential PET-MAD, 64 runs (164 atoms): 2,642 to 5,636 s each on 4 vCPUs (AMD EPYC, Intel Xeon).", "r²SCAN relaxation in our DFT code, 128 runs (164 atoms): 145 to 1,518 s each on 16 vCPUs (AMD EPYC, Intel Xeon).", "HSE06 single point in our DFT code, 4 runs (164 atoms): 459 to 726 s each on 16 vCPUs (AMD EPYC)."]}